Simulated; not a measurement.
{"formula": "La3MgIr2", "space_group": "Ibam", "property": "core-level shift in X-ray photoemission", "of": {"line": "La 3d", "reference": "fcc lanthanum, in space group 225"}, "method": {"name": "r²SCAN without spin–orbit coupling, with a core electron lifted to the Fermi level on one atom in a supercell of 48 atoms, and the valence electrons relaxed (ΔSCF). Our own script subtracts the reference crystal's result", "program": "VASP 6.6.1", "known_error": "We have set no line of La against a measurement, and it may miss by more than other elements' did. In our tests on 43 lines of metals it missed the measured shifts by 0.3 eV on average, and Pd's and Pt's in intermetallics were about 0.6 too high."}, "notes": ["A real line of La is often split, since a hole can change the filling of the f shell or couple to it, and this gives only one energy for it. The shell needn't screen the hole here as it does in the reference, which can itself shift the line by 1 eV or more. In our tests, a second code's shift was 0.7 eV lower than VASP's for La in LaN, and 1.2 for Ce in CeO₂.", "The sites of La are numbered as the structure lists them, and a value without a site is the mean over its atoms.", "A positive shift is a higher binding energy than the reference's. The initial-state part is from the level's depth in the ground state, and the screening part is positive where the hole is screened less well than in the reference. Satellites, vibrations and surfaces are left out.", "The level's depth is from the crystal's own cell, and the screening part from two runs of the supercell with the same settings, with the hole and without. There the hole's atom is a species of its own, and the others may have softer PAW files.", "The reference was calculated at its structure as relaxed in r²SCAN."], "values": {"binding_energy_shift_eV": 0.33, "initial_state_part_eV": -0.52, "screening_part_eV": 0.85, "binding_energy_shift_by_site_eV": {"La1": 0.32, "La2": 0.34}, "initial_state_part_by_site_eV": {"La1": -0.36, "La2": -0.6}, "screening_part_by_site_eV": {"La1": 0.69, "La2": 0.93}, "counted_from": "the Fermi level", "reference_counted_from": "the Fermi level"}, "structure": {"cell": {"a": 6.814, "b": 13.581, "c": 7.312}, "sites": [["La", "4a", 0, 0, 0.25], ["La", "8g", 0, 0.2771, 0.25], ["Mg", "4d", 0.5, 0, 0], ["Ir", "8j", 0.2176, 0.136, 0]], "relaxed_in": "r²SCAN", "starting_structure": "a calculated one from the Alexandria database"}, "ground_state": {"method": "r²SCAN", "program": "our DFT code", "energy_above_hull_meV_per_atom": 7, "magnetic_order": "none"}, "notes_on_the_results": {"notes": ["Only the shift is given, since we have no measured line of the reference to set a scale."]}, "run_times": {"this_property": ["VASP, r²SCAN ground state with its core levels, 2 runs: 25 s (1 atom, 18×18×18 k-mesh) and 8.9 min (12 atoms, 256 k-points) on 16 vCPUs (AMD EPYC).", "VASP, r²SCAN ΔSCF core-level binding energy from a ground state and a core-hole run, 3 runs: from 32 min (27 atoms, 3×3×3 k-mesh) to 5.4 h (48 atoms, 32 k-points) on 16 vCPUs, summing to 9.7 h.", "Together these used 157 vCPU-hours.", "Its runs, timed or not, include those on its reference."]}}